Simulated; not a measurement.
{"material": "amorphous Al₆₆Hf₃₄ oxide", "family": "amorphous high-κ oxides", "design": {"base": "Al", "second": "Hf", "second_percent": 34, "third": null, "third_percent": 0, "fourth": null, "fourth_percent": 0, "nitrogen": 0}, "nominal_atomic_percent": {"Al": 24.72, "Hf": 12.73, "O": 62.55}, "method": "The learned potential PET-MAD-S 1.6 cooled 6 melts of about 98 atoms (starting temperature 3900 to 4400 K) at 87 to 97 K/ps, with its pressure corrected to DFT's, to 45% of their starting temperature, and then to 300 K in a few ps. r²SCAN+rVV10 then relaxed each glass's atoms and volume at 0 K. Springs kept the hot anions from pairing. So fast a quench leaves more disorder than a real glass has, and the composition may really crystallise or unmix. VASP then calculated the cells in r²SCAN+rVV10 at one k-point, without spin. A cell counts as relaxed if no force is over 0.15 eV/Å. A learned potential proposes how the ions follow a strain or a field, and directions in which it slides are pinned. That can leave one cell's modulus a fifth too high. The moduli are Voigt's averages, an upper bound. Neighbours are counted within 1.32 times the cation's usual distance to its three nearest anions, and their means are over the cations. The mean bond length averages each kind of bond's median. The formation energy is from the elements' crystals and molecules, whose runs had their own cutoff and k-meshes, with no correction. The electrons' responses are plain r²SCAN's. The spectrum is of independent electrons on a finer mesh, with the empty bands raised by HSE06's shift. Tauc's line is fitted where α is 30,000 to 200,000 per cm, and no gap is given where it ends well below the cells' lowest transitions. The index is at 633 nm, from ε∞ in a finite field, with that spectrum's dispersion.", "check_against_measurements": {"summary": "Against measurements on dense films and bulk glasses of oxides and oxynitrides, this method's mean error, and its root-mean-square error in a change, were: density 1% low and 5% (45 cases); Young's modulus 18% low and 21% (29 cases); index 1% high and 3% (34 cases); dielectric constant κ 3% low and 37% (76 cases); Tauc gap 13% low and 23% (31 cases, and 1 with no value). Over amorphous materials of all sorts, they were 1% high and 2% for 50 bond lengths, and 1% high and 13% for 53 coordination numbers. No formation energy or thermal conductivity was compared.", "properties": {"density": {"bar": "met", "least_change_taken_as_resolved": "12%"}, "Young's modulus": {"bar": "missed, with an error in a change of 21% (23% among films), against a bar of 11% and 64% for predicting no change", "least_change_taken_as_resolved": "26%"}, "refractive index": {"bar": "missed, with an error in a change of 4.1% among films, against a bar of 3.5% and 19% for predicting no change", "least_change_taken_as_resolved": "7%"}, "dielectric constant κ": {"bar": "missed, with an error in a change of 37% (45% among films), against a bar of 15% and 90% for predicting no change", "least_change_taken_as_resolved": "57%"}, "Tauc gap": {"bar": "missed, with an error in a change of 23%, against a bar of 9% and 39% for predicting no change", "least_change_taken_as_resolved": "26%"}, "mean bond length": {"bar": "missed, with an error in a change of 2.7% among films, against a bar of 2% and 22% for predicting no change", "least_change_taken_as_resolved": "4%"}, "mean coordination number": {"bar": "missed, with an error in a change of 13% (15% among films), against a bar of 10% and 69% for predicting no change", "least_change_taken_as_resolved": "17%"}}}, "density_g_per_cm3": {"mean": 5.761, "standard_error": 0.084, "cells": 6}, "youngs_modulus_gpa": {"mean": 153.882, "standard_error": 8.042, "cells": 6}, "refractive_index": {"mean": 1.854, "standard_error": 0.009, "cells": 4}, "static_dielectric_constant": {"mean": 12.771, "standard_error": 0.484, "cells": 4}, "tauc_gap_ev": {"mean": 5.905, "standard_error": 0.068, "cells": 4}, "mean_coordination": {"mean": 5.145, "standard_error": 0.041, "cells": 6}, "mean_bond_length_angstrom": {"mean": 1.929, "standard_error": 0.003, "cells": 6}, "formation_energy_ev_per_atom": {"mean": -3.411, "standard_error": 0.003, "cells": 6}, "reuss_lower_bound_on_youngs_modulus_gpa": 133.749, "neighbours": {"Al": {"O": {"number": 4.555, "median_distance_angstrom": 1.804}}, "Hf": {"O": {"number": 6.293, "median_distance_angstrom": 2.104}}, "O": {"Al": {"number": 1.802, "median_distance_angstrom": 1.804}, "Hf": {"number": 1.279, "median_distance_angstrom": 2.104}}}, "spectrum": {"note": "Near and below the gap it includes the defect states that so fast a quench leaves.", "photon_energy_ev": [4.9, 5.4, 5.9, 6.4, 6.9, 7.4, 7.9, 8.4, 8.9], "epsilon_2": [0.0, 0.002, 0.047, 0.241, 0.781, 1.706, 2.546, 3.091, 3.206]}, "notes_on_the_results": {"remarks": ["HSE06's highest filled and lowest empty levels at Γ, which may be a defect's, lie 5.52, 5.74, 5.77, 5.35 eV apart in the cells. It puts the six levels on each side of the gap 1.16 eV further apart, on average, than r²SCAN does.", "Tauc's line is fitted to the cells' mean r²SCAN spectrum of independent electrons, raised by that much, where α is 30,000 to 200,000 cm⁻¹. α first reaches 10,000 cm⁻¹ at 6.05 eV and 100,000 cm⁻¹ at 6.85 eV.", "The cells' own indices are 1.870, 1.866, 1.831, 1.847, and those cells' mean density is 5.868 g/cm³."]}, "run_times": ["melt and quench on the learned potential PET-MAD-S 1.6, 2 runs (99 atoms): 6,459 to 6,876 s each on 4 vCPUs (AMD EPYC).", "r²SCAN+rVV10 relaxation in VASP, 6 runs (96 to 104 atoms): 187 to 462 s each on 16 vCPUs (AMD EPYC, Intel Xeon).", "r²SCAN response to a field in VASP, 4 runs (96 to 104 atoms): 513 to 1,547 s each on 16 vCPUs (AMD EPYC, Intel Xeon).", "r²SCAN+rVV10 force constants in VASP, 4 runs (96 to 104 atoms): 486 to 797 s each on 16 vCPUs (AMD EPYC).", "r²SCAN+rVV10 elastic constants in VASP, 6 runs (96 to 104 atoms): 471 to 1,071 s each on 16 vCPUs (AMD EPYC, Intel Xeon).", "HSE06 levels in VASP, 4 runs (96 to 104 atoms): 98 to 213 s each on 16 vCPUs (AMD EPYC, Intel Xeon).", "r²SCAN optical spectrum in VASP, 4 runs (96 to 104 atoms): 380 to 978 s each on 16 vCPUs (AMD EPYC, Intel Xeon).", "melt and quench on the learned potential PET-MAD-S 1.6 (with VASP's single points, to correct its pressure), 4 runs (96 to 104 atoms): 5,615 to 7,244 s each on 4 vCPUs (AMD EPYC)."]}